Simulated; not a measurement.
{"formula": "Na2TaPN4", "space_group": "I-4", "property": "effective masses", "method": {"name": "r²SCAN without spin–orbit coupling or phonons, as the bare bands' conductivity masses, averaged over each edge's carriers at 300 K", "program": "The DFT code and BoltzTraP2 26.3.1", "known_error": "In our tests against HSE06 with spin–orbit coupling, r²SCAN's mean masses were 8% off for the electrons of 12 semiconductors and 13% off for the holes of nine, which were mostly too light."}, "notes": ["A carrier's mass is the harmonic mean over directions.", "The distance to the next band is the least at one k-point, among the states within 0.1 eV of the edge.", "Spin–orbit coupling on its heavy atoms can change the masses markedly.", "Coordinates of k are in the reciprocal axes of the conventional cell.", "The remaining notes are on the crystal's structure and ground state.", "The gap in r²SCAN is typically 20 to 30% too narrow, by our tests."], "values": {"electron_mass_mₑ": 1.1, "electron_masses_by_direction_mₑ": {"in the ab plane": 1.1, "along c": 1.1}, "electron_density_of_states_mass_mₑ": 1.1, "effective_density_of_conduction_states_at_300_K_per_cm3": 2.8e+19, "conduction_bottom_at": "zone-boundary point k = (0, 0, 1)", "distance_to_the_next_conduction_band_eV": 0.84, "hole_mass_mₑ": 2.3, "hole_masses_by_direction_mₑ": {"in the ab plane": 2.4, "along c": 2.0}, "hole_density_of_states_mass_mₑ": 6.5, "effective_density_of_valence_states_at_300_K_per_cm3": 4.2e+20, "valence_top_at": "near k = (0.05, 0.52, 0)", "distance_to_the_next_valence_band_eV": 0.0}, "structure": {"cell": {"a": 5.195, "c": 8.01}, "sites": [["Na", "2a", 0, 0, 0], ["Na", "2c", 0, 0.5, 0.25], ["Ta", "2b", 0, 0, 0.5], ["P", "2d", 0, 0.5, 0.75], ["N", "8g", 0.1347, 0.2765, 0.634]], "relaxed_in": "r²SCAN", "starting_structure": "a calculated one from the Open Quantum Materials Database"}, "ground_state": {"method": "r²SCAN", "program": "dft", "energy_above_hull_meV_per_atom": 35, "magnetic_order": "none"}, "run_times": {"this_property": ["r²SCAN single point with band energies, 3 runs (8 atoms, 72 k-points): from 13 s (bands at 1 k-point) to 37 s (bands at 258 k-points) on 4 vCPUs (Intel Xeon), summing to 70 s.", "r²SCAN single point with band energies, 3 runs (8 atoms, 72 k-points): from 8 s (bands at 320 k-points) to 11 s (bands at 291 k-points) on 16 vCPUs (Intel Xeon), summing to 28 s.", "BoltzTraP2, band interpolation and Boltzmann transport (8 atoms, 3 bands, 587 irreducible k-points): 9 s on 4 vCPUs (Intel Xeon).", "Together these used 13 vCPU-minutes."]}}